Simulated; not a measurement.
{"formula": "TaNb2Sn", "space_group": "P4_2/mmc", "property": "Bader charges", "method": {"name": "r²SCAN, with Bader's analysis of the density", "program": "our DFT code", "known_error": "In our tests on over 100 crystals, our DFT code's and VASP's mean charges of an element differed by 0.01 e in the median, and by about 0.3 e at most, in perchlorates, where our DFT code's match a calculation with all the electrons."}, "notes": ["A Bader charge is not an oxidation state: in a salt it's usually smaller, and in an alloy it also counts how the atoms share the space.", "Our own script averages the atoms' charges, and gives any maximum of the density on a bond between two like atoms of a non-metal or metalloid to those atoms.", "Electrons between the atoms, as in an electride, count as an atom's unless the density has a maximum there.", "The values leave out spin–orbit coupling."], "structure": {"cell": {"a": 5.257, "c": 5.386}, "sites": [["Ta", "2e", 0, 0, 0.25], ["Nb", "4k", 0.2416, 0.5, 0.5], ["Sn", "2c", 0, 0.5, 0]], "relaxed_in": "r²SCAN", "starting_structure": "a calculated one from the Open Quantum Materials Database"}, "values": {"mean_charges_e": {"Ta": 0.24, "Nb": 0.35, "Sn": -0.94}, "mean_basin_volumes_Å3": {"Ta": 18.1, "Nb": 17.2, "Sn": 21.9}}, "ground_state": {"method": "r²SCAN", "program": "our DFT code", "energy_above_hull_meV_per_atom": 0, "magnetic_order": "none"}, "run_times": {"this_property": ["Our DFT code, r²SCAN single point with Bader charges (8 atoms, 588 k-points): 21 s on 4 vCPUs (AMD EPYC)."]}}